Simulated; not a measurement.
{"formula": "PdGaAl", "space_group": "F-43m", "property": "relaxed structure and formation energy", "method": {"name": "r²SCAN", "program": "dft", "known_error": "On alloys and other crystals with few anions or none in our tests, it missed measured formation enthalpies by 0.05 eV per atom and volumes by 1.5% on average. Its competing phases and elements may have used any of our builds. Put on one zero, their energies agreed within 0.13 meV per atom in nine of ten, but about one magnetic run in fifty ended in another state."}, "notes": ["A learned potential took the relaxation's first steps, and DFT finished it. No distortion of lower symmetry was looked for, except any that an order of spins or orbitals brings, so the crystal may be unstable against one.", "The hull is built from a list of measured and predicted phases of these elements, in the same method. Most of those were relaxed by a learned potential and then loosely by DFT, which in a few left the potential's cell as it was.", "In our tests the cohesive energies of 22 transition metals missed by 0.4 eV per atom on average, and a compound carries its elements' errors in proportion.", "The states at the Fermi level are averaged over about 0.1 eV.", "The formation energy is relative to fcc Pd (ferromagnetic in r²SCAN, unlike the real metal; the moments lower that metal by about 10 meV per Pd atom), α-Ga and fcc Al.", "Our list of phases has no other structure of this formula, so none was compared."], "values": {"formation_energy_eV_per_atom": -0.542, "energy_above_hull_meV_per_atom": 75, "cohesive_energy_eV_per_atom": 4.05, "band_gap_eV": 0.0, "states_at_fermi_level_per_eV_per_atom": 0.35, "unenhanced_sommerfeld_coefficient_mJ_per_K2_per_mol_of_atoms": 0.83, "density_g_per_cm3": 6.56, "volume_Å3_per_atom": 17.13, "magnetic_order": "none", "dimensions_of_bonding": 3, "is_polar": false, "nearest_neighbours_Å": {"Pd–Al": 2.56, "Pd–Ga": 2.56}, "neighbours": {"Pd": "4 Al at 2.56 Å and 4 Ga at 2.56 Å", "Ga": "4 Pd at 2.56 Å and 6 Al at 2.95 Å", "Al": "4 Pd at 2.56 Å and 6 Ga at 2.95 Å"}, "lowest_mixture_of_other_formulas": [{"formula": "PdAl", "space_group": "P2_13", "share_of_atoms": 0.667, "formation_energy_eV_per_atom": -0.926, "structure_is_from": "the Materials Project"}, {"formula": "Ga", "share_of_atoms": 0.333}], "energy_above_that_mixture_meV_per_atom": 75}, "structure": {"cell": {"a": 5.902}, "sites": [["Pd", "4a", 0, 0, 0], ["Ga", "4c", 0.25, 0.25, 0.25], ["Al", "4d", 0.75, 0.75, 0.75]], "relaxed_in": "r²SCAN", "before_relaxation": {"source": "a calculated one from the Alexandria database", "space_group": "F-43m", "cell": {"a": 5.954}, "sites": [["Pd", "4a", 0, 0, 0], ["Ga", "4c", 0.25, 0.25, 0.25], ["Al", "4d", 0.75, 0.75, 0.75]]}}, "notes_on_the_results": {"notes": ["No lower state came from starting with parallel spins."]}, "run_times": {"relaxation_and_ground_state": ["The learned potential PET-MAD, first guess at the structure, which DFT may not use (3 atoms): 14 s on 4 vCPUs (AMD EPYC).", "r²SCAN single point, 4 runs (3 atoms): from 4 s (9×9×9 k-mesh, light settings) to 8 s (6×6×6 k-mesh, spin-polarised) on 4 vCPUs (AMD EPYC), summing to 25 s.", "r²SCAN relaxation, 2 runs (3 atoms): 7 s (9×9×9 k-mesh, 5 steps) and 10 s (16×16×16 k-mesh, 2 steps) on 4 vCPUs (AMD EPYC).", "r²SCAN single point with band energies (3 atoms, 1,024 k-points, bands at 145 k-points): 8 s on 4 vCPUs (AMD EPYC).", "Together these used 4.3 vCPU-minutes."]}}